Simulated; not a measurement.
{"formula": "Sc6Ir5Pt", "space_group": "Cmmm", "property": "Mössbauer parameters", "of": {"nucleus": "193Ir"}, "method": {"name": "r²SCAN", "program": "our DFT code", "known_error": "In our tests its isomer shifts missed 7 measured ones by 0.12 mm/s on average, of a range of 2.5, but none was in an alloy."}, "notes": ["The parameters are for atoms at rest. They are calculated with harder PAW data than usual. Velocities are for the γ ray of 73 keV. The splitting has the sign of eQVzz, for the ground level's tabulated quadrupole moment Q of +751 mb (Stone, IAEA, INDC(NDS)-0833, 2021). A site's number counts its element's sites in the structure's order.", "The hyperfine field rests on the calculated magnetic order, leaves out its orbital and dipolar parts, which can be as large, and isn't given as a value. It has hardly been tested at this nucleus, and may be several times off.", "The isomer shift is against Ir metal, from the density at the nucleus by a straight line that is fitted to the measured shifts of 7 sites. So few sites make the known error itself unsure, and five of them are complex ions, which we calculated in salts of our own choice. We have compared this nucleus's splitting with measurement in only one oxide, where they agreed.", "Spin–orbit coupling is left out, which can move the gradients at and beside Ir and Pt. In our tests it moved some heavy elements' by next to nothing, and Bi's in Bi₂Se₃ by over half.", "In our repeats, our DFT code's and VASP's largest splittings of this nucleus differed by over a quarter in 8 of 34 crystals."], "caution": "Some of these results are doubtful; see the notes after them.", "values": {"sites": {"Ir1": {"isomer_shift_mm_per_s": 1.24, "contact_hyperfine_field_T": null}, "Ir2": {"isomer_shift_mm_per_s": 1.07, "contact_hyperfine_field_T": null}, "Ir3": {"isomer_shift_mm_per_s": 1.3, "contact_hyperfine_field_T": null}}, "mean_isomer_shift_mm_per_s": 1.2}, "structure": {"cell": {"a": 4.584, "b": 13.751, "c": 6.385}, "sites": [["Sc", "4k", 0, 0, 0.248], ["Sc", "8n", 0, 0.3323, 0.2494], ["Ir", "2b", 0.5, 0, 0], ["Ir", "4i", 0, 0.1664, 0], ["Ir", "4j", 0, 0.1667, 0.5], ["Pt", "2c", 0.5, 0, 0.5]], "relaxed_in": "r²SCAN", "starting_structure": "a calculated one from the Alexandria database"}, "ground_state": {"method": "r²SCAN", "program": "our DFT code", "energy_above_hull_meV_per_atom": 15, "magnetic_order": "ferromagnetic", "kind_of_order_is_decided_in_this_method": false}, "notes_on_the_results": {"notes": ["The run for the nuclei lost most of the crystal's weak moments, so its values aren't those of the magnetic state.", "At Ir1 the quadrupole splitting comes out as 0.38 mm/s in size. That isn't given as a value, since a coarser mesh of k-points changes it by 0.12 mm/s.", "At Ir1 the calculation gives a contact hyperfine field of +17.2 T, counted as positive along the crystal's net spin moment.", "At Ir2, a coarser mesh of k-points changes the quadrupole splitting by 0.18 mm/s.", "At Ir2 the calculation gives a contact hyperfine field of +13.2 T, counted as positive along the crystal's net spin moment.", "At Ir3, a coarser mesh of k-points changes the quadrupole splitting by 0.06 mm/s.", "At Ir3 the calculation gives a contact hyperfine field of +1.9 T, counted as positive along the crystal's net spin moment.", "By Löwdin's projections, Ir2's d orbitals hold 8.12 electrons, and dxy + dx²−y² − (dxz + dyz)/2 − dz² is +0.02, with z along the axis of Vzz; Ir3's d orbitals hold 8.15 electrons, and dxy + dx²−y² − (dxz + dyz)/2 − dz² is +0.06, with z along the axis of Vzz. These counts move charge from anions to cations, so they compare only between sites with like neighbours, and to about 0.03 electron. A positive imbalance makes Vzz more positive, but uneven p orbitals, which aren't counted, often outweigh it.", "The remaining notes are on the crystal's structure and ground state.", "The magnetic order is undecided, since a rougher run with opposed spins, which are slight within the atomic spheres, ended near or below parallel spins and wasn't followed up. DFT often gives a metal weak moments that the real one lacks, so this one's may not be real."]}, "run_times": {"this_property": ["Our DFT code, r²SCAN single point with electric field gradients, 2 runs (12 atoms, spin-polarised, 800 eV cutoff): 90 s (432 k-points) and 5.6 min (960 k-points) on 16 vCPUs (AMD EPYC).", "Our DFT code, r²SCAN single point (12 atoms, 432 k-points, spin-polarised): 57 s on 16 vCPUs (AMD EPYC).", "Together these used 2.2 vCPU-hours."]}}